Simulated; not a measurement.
{"formula": "ZnBeS2", "space_group": "Pmn2_1", "property": "orbital make-up of the electronic states", "method": {"name": "r²SCAN, with Löwdin's projections of the states", "program": "our DFT code", "known_error": "In our tests on 61 crystals, our DFT code and VASP agreed within 0.05 eV on a centre and 1 point on a share nine times in ten, but another choice of orbitals often changes a share by 10 to 60% of itself, and typically moves a centre by 0.1 eV, or by 0.3 for an early metal's d and 0.7 for a metal's p."}, "notes": ["Our DFT code projects the states on free atoms' orbitals, made orthogonal by Löwdin's method, and our own script averages over energy, so counts and shares are approximate.", "A shell's centre is the mean energy of the middle 80% of its filled states, over all its element's atoms, and its marks are the means around their 10% and 90% points. Its count includes its share of the bonds, so a formally empty shell has one too.", "In our tests against measurement (in arXiv:1505.05245 and arXiv:2007.11150), r²SCAN put the d states of Zn and Cd 1.6 to 3.2 eV too high.", "Energies are from the valence-band top, and states are counted down to −17 eV. A shell may have gaps between its marks, so its centre is a mean and needn't be a level. Weight in a distant band can pull a mark far out, and the centre too.", "The shares of the highest filled and the lowest empty state are means over any states that are degenerate with them. Those within 0.3 eV can differ, since a flatter band nearby can outweigh that state.", "The remaining notes are on the crystal's structure and ground state.", "The gap in r²SCAN is typically 20 to 30% too narrow, by our tests."], "caution": "Some of these results are doubtful; see the notes after them.", "structure": {"cell": {"a": 3.614, "b": 7.277, "c": 5.126}, "sites": [["Zn", "2a", 0, 0.1368, 0], ["Be", "2a", 0, 0.6152, 0.0033], ["S", "2a", 0, 0.393, 0.2715], ["S", "2a", 0, 0.859, 0.2216]], "relaxed_in": "r²SCAN", "starting_structure": "a calculated one from the Alexandria database"}, "values": {"filled_shells": {"Zn 3d": {"electrons_per_atom": 10.0, "centre_eV": -6.24, "lower_mark_eV": -6.5, "upper_mark_eV": -5.2}, "S 3p": {"electrons_per_atom": 4.9, "centre_eV": -2.83, "lower_mark_eV": -5.6, "upper_mark_eV": -1.0}}, "shares_within_0.3_eV_of_the_valence_band_top_percent": {"S 3p": 90, "Zn 3d": 7, "the rest": 3}, "shares_within_0.3_eV_of_the_conduction_band_bottom_percent": {"S 3p": 3, "the rest": 97}, "shares_of_the_highest_filled_state_percent": {"S 3p": 91, "Zn 3d": 8, "the rest": 2}, "shares_of_the_lowest_empty_state_percent": {"S 3p": 2, "the rest": 98}}, "ground_state": {"method": "r²SCAN", "program": "our DFT code", "energy_above_hull_meV_per_atom": 25, "magnetic_order": "none"}, "notes_on_the_results": {"notes": ["The rest of the states lies in shells that aren't named, such as most elements' outer s, or in no orbital, as between the atoms. At the conduction-band bottom it is so large that the named shells are a poor description. Most metals' empty p shells aren't projected on, so their neighbours' counts and shares take in part of that weight."]}, "run_times": {"this_property": ["Our DFT code, r²SCAN single point with density of states (8 atoms, 140 k-points, 1,320-point k-mesh for the density of states): 16 s on 16 vCPUs (AMD EPYC)."]}}